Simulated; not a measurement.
{"material": "amorphous AlPrO₃ on GaN", "family": "amorphous insulators on GaN and silicon carbide", "design": {"channel": "GaN", "host": "Al", "guest": "Pr", "share": 0.5, "nitrogen": 0}, "what": "one cell of amorphous AlPrO₃", "formula": "Al21Pr21O63", "method": "Quenched from the melt with the learned potential PET-MAD, which also gave the vibrations, and relaxed with its cell in r²SCAN (our DFT code). The gap with vibrations is from one snapshot, so its difference from the gap at rest is noisy. A gap is at Γ. It passes over one filled level for every 20 anions, and up to as many empty ones that are spread over fewer than ten atoms. The optical permittivity is from r²SCAN in VASP.", "check_against_measurements": {"summary": "Barriers for holes were compared with 18 photoemission values from three groups, mostly of simple oxides on GaN. A change of insulator within one group's values was 0.63 eV off, against 1.03 eV for predicting no change, but among the metal oxides alone it was hardly better than predicting no change. Barriers for electrons failed the same check (1.6 eV off, no better than no change), and oxynitrides, the interface's own dipole and the other properties are unchecked.", "properties": {"barrier for holes": {"bar": "missed, with an error in a change of 0.63 eV, where 0.5 was allowed and predicting no change gives 1.03", "least_change_taken_as_resolved": "0.65 eV"}}, "failed": {"barrier for electrons": "an error in a change of 1.63 eV, against a bar of 0.50 and 1.60 for predicting no change"}}, "known_limit": "Against 12 measured cases on GaN and SiC, ten of this method's conduction edges were within about 0.8 eV, as often high as low. MgO's was about 3 eV too low, and that of an oxide of Al and Ti 1.5 eV too high. So a change in the barrier for electrons between insulators was no better than predicting none. Where our DFT code holds a lanthanide's 4f shell in the core, it uses pslibrary's PAW files with an added f projector. That projector was set by agreement with VASP, so a repeat in VASP isn't wholly independent.", "caveats": ["The learned potential treated Pr as La. DFT has Pr with its 4f shell in the core, so the edges leave out any 4f levels.", "By our own rule, a cell is partly crystallised if its cations' strongest Bragg peak is over half a perfect crystal's. Glassy ones have 0.15 to 0.4 of it, and some lie between.", "The hybrid's gaps of these glasses can miss those of real films by about 2 eV either way. Silica's is 9.9 eV against a measured 8.9 (Afanas'ev and Stesmans, 2000), and MgO's barriers on GaN are 2.3 eV for holes and 0.1 for electrons, against a measured 1.2 and 2.8 (Supardan and colleagues, 2019)."], "quench_ps": 13.8, "partly_crystallised": false, "density_g_cm3": 5.019, "optical_permittivity_zz": 3.478, "gap_ev": {"r2scan": 4.25, "hse06": 5.245, "dielectric_dependent_pbe0": 6.328, "dielectric_dependent_pbe0_with_vibrations": 5.938}, "cations": {"Al": {"anions_around": 4.048, "median_bond_angstrom": 1.76}, "Pr": {"anions_around": 6.952, "median_bond_angstrom": 2.492}}, "largest_force_left_ev_angstrom": 0.025, "structure_from_learned_potential": {"lattice_angstrom": [[11.477, 0.0, 0.0], [0.0, 11.477, 0.0], [0.0, 0.0, 11.477]], "sites_fractional": [["O", 0.8823, 0.502, 0.5258], ["Al", 0.9399, 0.9302, 0.7354], ["Pr", 0.3516, 0.5026, 0.49], ["Pr", 0.3288, 0.5452, 0.0682], ["Al", 0.0747, 0.475, 0.2608], ["Al", 0.9381, 0.1527, 0.68], ["O", 0.6377, 0.0262, 0.5015], ["O", 0.5023, 0.8902, 0.3229], ["O", 0.5932, 0.7084, 0.2132], ["O", 0.7202, 0.3141, 0.492], ["O", 0.3754, 0.3258, 0.585], ["O", 0.15, 0.2103, 0.9575], ["Pr", 0.1738, 0.7287, 0.3674], ["Pr", 0.5292, 0.5516, 0.7946], ["O", 0.3894, 0.4011, 0.8211], ["Pr", 0.3103, 0.0085, 0.3341], ["Al", 0.5847, 0.416, 0.2688], ["Pr", 0.2427, 0.0038, 0.6647], ["Al", 0.012, 0.0038, 0.4602], ["Al", 0.9965, 0.79, 0.5802], ["O", 0.6254, 0.008, 0.7539], ["O", 0.6426, 0.7433, 0.7905], ["O", 0.0014, 0.8537, 0.4434], ["O", 0.0195, 0.0365, 0.0438], ["O", 0.3424, 0.3299, 0.1042], ["Al", 0.6435, 0.9439, 0.3717], ["Pr", 0.1633, 0.3412, 0.7987], ["O", 0.3557, 0.6953, 0.2396], ["O", 0.8021, 0.2022, 0.7179], ["Pr", 0.6862, 0.7354, 0.5808], ["O", 0.358, 0.6192, 0.6565], ["O", 0.0729, 0.8572, 0.6988], ["Pr", 0.089, 0.8438, 0.0753], ["O", 0.3274, 0.0009, 0.1237], ["O", 0.5467, 0.0852, 0.0806], ["Pr", 0.0649, 0.2219, 0.147], ["O", 0.471, 0.1375, 0.3184], ["Al", 0.4139, 0.2805, 0.7295], ["Pr", 0.8382, 0.4111, 0.7304], ["O", 0.4981, 0.6421, 0.9884], ["O", 0.3071, 0.1816, 0.7784], ["O", 0.8841, 0.8232, 0.1147], ["O", 0.9284, 0.0251, 0.5949], ["Pr", 0.367, 0.1494, 0.9972], ["Al", 0.0957, 0.073, 0.9172], ["O", 0.155, 0.0559, 0.4933], ["O", 0.02, 0.2727, 0.6429], ["O", 0.933, 0.4077, 0.9165], ["O", 0.0205, 0.0759, 0.7855], ["Al", 0.325, 0.3348, 0.2541], ["Pr", 0.8146, 0.729, 0.9238], ["O", 0.2324, 0.4619, 0.2824], ["O", 0.7138, 0.1838, 0.9317], ["O", 0.0092, 0.659, 0.9492], ["Pr", 0.8237, 0.2254, 0.3369], ["Al", 0.0288, 0.5233, 0.5674], ["O", 0.6463, 0.2794, 0.2302], ["Al", 0.0334, 0.5088, 0.9768], ["Pr", 0.1625, 0.6656, 0.7775], ["O", 0.1555, 0.8821, 0.2544], ["O", 0.3085, 0.8208, 0.7343], ["O", 0.5587, 0.2352, 0.7211], ["Al", 0.5453, 0.9897, 0.6176], ["O", 0.42, 0.0672, 0.5812], ["O", 0.8658, 0.7997, 0.6593], ["O", 0.1537, 0.4547, 0.5139], ["O", 0.4714, 0.6786, 0.4633], ["O", 0.078, 0.6667, 0.56], ["O", 0.7254, 0.8167, 0.3958], ["O", 0.257, 0.7441, 0.9631], ["Al", 0.6025, 0.6095, 0.0966], ["Pr", 0.4917, 0.8783, 0.1012], ["Al", 0.7358, 0.4654, 0.4874], ["Pr", 0.8226, 0.6981, 0.2566], ["O", 0.754, 0.5985, 0.0779], ["O", 0.2896, 0.84, 0.4991], ["O", 0.0055, 0.3493, 0.3198], ["O", 0.553, 0.4714, 0.1324], ["O", 0.1799, 0.5025, 0.9176], ["O", 0.2376, 0.2153, 0.2966], ["O", 0.6649, 0.8773, 0.9827], ["O", 0.2107, 0.9744, 0.8979], ["O", 0.8754, 0.917, 0.8715], ["Al", 0.5814, 0.1389, 0.2156], ["Al", 0.6729, 0.1573, 0.7874], ["Al", 0.4816, 0.7331, 0.321], ["Pr", 0.8027, 0.0253, 0.0438], ["O", 0.0183, 0.6135, 0.2884], ["O", 0.5161, 0.8421, 0.624], ["O", 0.4509, 0.3829, 0.3406], ["O", 0.9805, 0.11, 0.3572], ["O", 0.6933, 0.4611, 0.8598], ["O", 0.6894, 0.5014, 0.3456], ["Al", 0.3129, 0.8596, 0.8818], ["Al", 0.3857, 0.7636, 0.5941], ["O", 0.6625, 0.5305, 0.6081], ["O", 0.032, 0.5052, 0.72], ["Al", 0.5944, 0.881, 0.8443], ["Pr", 0.1261, 0.2617, 0.4614], ["Pr", 0.5318, 0.2232, 0.4916], ["Pr", 0.7526, 0.3612, 0.0283], ["O", 0.6973, 0.0446, 0.2648], ["O", 0.0612, 0.4459, 0.1125], ["O", 0.8668, 0.2183, 0.1341], ["O", 0.4522, 0.9144, 0.8982]]}, "structure_after_r2scan": {"lattice_angstrom": [[11.206, -0.27, -0.309], [-0.27, 11.439, -0.162], [-0.309, -0.162, 11.72]], "sites_fractional": [["O", 0.8955, 0.4733, 0.5294], ["Al", 0.9253, 0.9218, 0.7358], ["Pr", 0.362, 0.4984, 0.4805], ["Pr", 0.3168, 0.5397, 0.1085], ["Al", 0.0753, 0.4855, 0.2664], ["Al", 0.935, 0.149, 0.6767], ["O", 0.6338, 0.035, 0.504], ["O", 0.5016, 0.8997, 0.3198], ["O", 0.6009, 0.7274, 0.2051], ["O", 0.7145, 0.3129, 0.4599], ["O", 0.3696, 0.3099, 0.5693], ["O", 0.1569, 0.2175, 0.9493], ["Pr", 0.1613, 0.7208, 0.378], ["Pr", 0.5203, 0.5609, 0.8088], ["O", 0.3853, 0.3974, 0.8], ["Pr", 0.3096, 0.9952, 0.3509], ["Al", 0.5908, 0.4208, 0.2724], ["Pr", 0.2365, 0.0029, 0.665], ["Al", 0.9962, 0.9956, 0.4683], ["Al", 0.9872, 0.7813, 0.5822], ["O", 0.6236, 0.0104, 0.751], ["O", 0.6308, 0.7472, 0.7906], ["O", 0.9887, 0.8421, 0.4471], ["O", 0.0307, 0.0449, 0.0426], ["O", 0.3312, 0.2994, 0.1219], ["Al", 0.6491, 0.9537, 0.3762], ["Pr", 0.1746, 0.3462, 0.799], ["O", 0.3596, 0.7195, 0.216], ["O", 0.8025, 0.2121, 0.7085], ["Pr", 0.6626, 0.7231, 0.5728], ["O", 0.3875, 0.6195, 0.6469], ["O", 0.0642, 0.8578, 0.7031], ["Pr", 0.1099, 0.8631, 0.0843], ["O", 0.3055, 0.9926, 0.1132], ["O", 0.5459, 0.0786, 0.0795], ["Pr", 0.0941, 0.2354, 0.14], ["O", 0.4676, 0.1486, 0.2977], ["Al", 0.4122, 0.2751, 0.7131], ["Pr", 0.8346, 0.4196, 0.73], ["O", 0.4914, 0.6396, 0.9923], ["O", 0.3119, 0.1739, 0.7717], ["O", 0.8866, 0.8323, 0.1138], ["O", 0.9173, 0.0134, 0.599], ["Pr", 0.3672, 0.1356, 0.9865], ["Al", 0.0915, 0.0789, 0.9125], ["O", 0.1501, 0.0435, 0.4943], ["O", 0.042, 0.2544, 0.6453], ["O", 0.9387, 0.4026, 0.9203], ["O", 0.998, 0.0729, 0.7918], ["Al", 0.3711, 0.2637, 0.261], ["Pr", 0.8012, 0.7221, 0.9377], ["O", 0.2286, 0.5263, 0.3037], ["O", 0.7128, 0.1882, 0.9228], ["O", 0.0033, 0.6551, 0.9479], ["Pr", 0.8373, 0.2429, 0.3189], ["Al", 0.0416, 0.5132, 0.5743], ["O", 0.6483, 0.2923, 0.2066], ["Al", 0.0422, 0.5097, 0.9803], ["Pr", 0.1393, 0.6725, 0.7967], ["O", 0.1524, 0.8788, 0.2715], ["O", 0.298, 0.8146, 0.7389], ["O", 0.5619, 0.238, 0.7082], ["Al", 0.5423, 0.9895, 0.6119], ["O", 0.4118, 0.0576, 0.5679], ["O", 0.8546, 0.7835, 0.6546], ["O", 0.164, 0.4493, 0.5226], ["O", 0.4899, 0.6602, 0.4321], ["O", 0.0767, 0.6632, 0.569], ["O", 0.7216, 0.8246, 0.4041], ["O", 0.2532, 0.7655, 0.9675], ["Al", 0.5949, 0.6103, 0.1043], ["Pr", 0.4763, 0.8691, 0.0951], ["Al", 0.7457, 0.4629, 0.4797], ["Pr", 0.821, 0.716, 0.2611], ["O", 0.7467, 0.5883, 0.0901], ["O", 0.2867, 0.8309, 0.5059], ["O", 0.0277, 0.3465, 0.3106], ["O", 0.5198, 0.4903, 0.1599], ["O", 0.1889, 0.5113, 0.9261], ["O", 0.2394, 0.1973, 0.3084], ["O", 0.6599, 0.8771, 0.9855], ["O", 0.2091, 0.9869, 0.8858], ["O", 0.8653, 0.906, 0.8692], ["Al", 0.5894, 0.1427, 0.2082], ["Al", 0.6751, 0.1613, 0.7792], ["Al", 0.4894, 0.7402, 0.3102], ["Pr", 0.8118, 0.0235, 0.0358], ["O", 0.9932, 0.6073, 0.2947], ["O", 0.5101, 0.8423, 0.6187], ["O", 0.4628, 0.3707, 0.3478], ["O", 0.9623, 0.114, 0.3862], ["O", 0.7053, 0.4875, 0.8602], ["O", 0.705, 0.5128, 0.3432], ["Al", 0.3065, 0.8709, 0.879], ["Al", 0.3717, 0.7666, 0.615], ["O", 0.6752, 0.5199, 0.5994], ["O", 0.0397, 0.4981, 0.7242], ["Al", 0.5936, 0.887, 0.845], ["Pr", 0.1314, 0.2527, 0.4656], ["Pr", 0.5373, 0.2217, 0.4937], ["Pr", 0.7654, 0.3624, 0.021], ["O", 0.701, 0.06, 0.2763], ["O", 0.0858, 0.4597, 0.1174], ["O", 0.8806, 0.2233, 0.1247], ["O", 0.4506, 0.9287, 0.8946]]}, "run_times": ["r²SCAN and HSE06 on the channel's crystal in our DFT code (4 atoms): 11 s on 16 vCPUs (Intel Xeon).", "melt, quench and vibrations of the glass with PET-MAD, 6 runs (105 atoms): 2,364 to 2,852 s each on 4 vCPUs (AMD EPYC).", "r²SCAN relaxation of the glass in our DFT code, 6 runs (105 atoms): 169 to 544 s each on 16 vCPUs (AMD EPYC, Intel Xeon).", "levels of the glass in our DFT code, once with HSE06 and twice with dielectric-dependent PBE0, 6 runs (105 atoms): 219 to 388 s each on 16 vCPUs (AMD EPYC, Intel Xeon).", "melt and quench of the insulator on the channel with PET-MAD, 10 runs (287 atoms): 697 to 2,554 s each on 16 vCPUs (AMD EPYC, Intel Xeon).", "r²SCAN relaxation of the stack in our DFT code, 10 runs (377 atoms): 409 to 869 s each on 16 vCPUs (AMD EPYC)."]}